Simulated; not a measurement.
{"formula": "Mg3Pt2Ag", "space_group": "Cmmm", "property": "orbital make-up of the electronic states", "method": {"name": "r²SCAN, with Löwdin's projections of the states", "program": "our DFT code", "known_error": "In our tests on 61 crystals, our DFT code and VASP agreed within 0.05 eV on a centre and 1 point on a share nine times in ten, but another choice of orbitals often changes a share by 10 to 60% of itself, and typically moves a centre by 0.1 eV, or by 0.3 for an early metal's d and 0.7 for a metal's p."}, "notes": ["Our DFT code projects the states on free atoms' orbitals, made orthogonal by Löwdin's method, and our own script averages over energy, so counts and shares are approximate.", "A shell's centre is the mean energy of the middle 80% of its filled states, over all its element's atoms, and its marks are the means around their 10% and 90% points. Its count includes its share of the bonds, so a formally empty shell has one too.", "Energies are from the Fermi level, and states are counted down to −12 eV. A shell may have gaps between its marks, so its centre is a mean and needn't be a level. Weight in a distant band can pull a mark far out, and the centre too.", "Densities of states are of both spins, and are converged to about 5%, except beside narrow peaks and in dips. Those at the Fermi level are averaged over about 0.1 eV, so beside a steep edge they take in its tail.", "These states are calculated without spin–orbit coupling, which would split Pt 5d."], "caution": "Some of these results are doubtful; see the notes after them.", "structure": {"cell": {"a": 4.634, "b": 14.046, "c": 3}, "sites": [["Mg", "2a", 0, 0, 0], ["Mg", "4i", 0, 0.3224, 0], ["Pt", "4j", 0, 0.1584, 0.5], ["Ag", "2c", 0.5, 0, 0.5]], "relaxed_in": "r²SCAN", "starting_structure": "a calculated one from the Alexandria database"}, "values": {"filled_shells": {"Pt 5d": {"electrons_per_atom": 9.4, "centre_eV": -3.34, "lower_mark_eV": -4.8, "upper_mark_eV": -2.1}, "Ag 4d": {"electrons_per_atom": 9.9, "centre_eV": -5.55, "lower_mark_eV": -6.2, "upper_mark_eV": -4.3}}, "states_at_the_fermi_level_per_eV_per_atom": 0.27, "mean_states_per_eV_per_atom_in_ranges_from_the_fermi_level": {"−1.5 to 0 eV": 0.27, "−0.3 to 0 eV": 0.26, "0 to 0.3 eV": 0.29, "0 to 1.5 eV": 0.29}, "shares_at_the_fermi_level_percent": {"Pt 5d": 21, "Ag 4d": 2, "the rest": 77}, "states_at_the_fermi_level_per_eV_per_atom_of_its_element": {"Pt 5d": 0.17, "Ag 4d": 0.028}}, "ground_state": {"method": "r²SCAN", "program": "our DFT code", "energy_above_hull_meV_per_atom": 14, "magnetic_order": "none"}, "notes_on_the_results": {"notes": ["Within 1.5 eV of the Fermi level the density of states, per eV and atom and averaged over about 0.1 eV, is highest (0.33) at +0.65 eV. Within 1.5 eV of the Fermi level it is lowest (0.26) at −0.15 eV.", "The rest of the states lies in shells that aren't named, such as most elements' outer s, or in no orbital, as between the atoms. At the Fermi level it is so large that the named shells are a poor description. Most metals' empty p shells aren't projected on, so their neighbours' counts and shares take in part of that weight."]}, "run_times": {"this_property": ["Our DFT code, r²SCAN single point with density of states (6 atoms, 768 k-points, 4,950-point k-mesh for the density of states): 18 s on 16 vCPUs (AMD EPYC)."]}}